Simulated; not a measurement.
{"subject": "Diffusion of one Co adatom on Ta(110) with Al in a quarter of its top layer", "series": ["Adatoms on Ta(110) with Al in a quarter of its top layer, in which the adatom changes", "Co adatoms on Ta(110), with a solute in a quarter of its top layer, in which the solute changes"], "substrate": "The cell has Al₄Ta₆₀ and one adatom, in 11.41 × 11.41 Å at 109°, and is 22.5 Å high. It was cut from the bcc crystal (a = 3.294 Å in r²SCAN+rVV10), with close-packed rows along x, and its lowest 32 atoms are held. The added element's arrangement is a chosen model, p(2×2), and wasn't compared with others, such as mixed, clustered or misfitted ones. The clean slab was relaxed in each semilocal method, also from one random shake, which found nothing lower by over 0.02 eV. No other reconstruction was tried, whatever the real face does.", "method": {"r²SCAN+rVV10": "Plane-wave PAW in the DFT code, with a cutoff of 510 eV (the middle of a smooth one), 3 × 3 k-points centred on Γ, Gaussian smearing of 0.15 eV extrapolated to zero, and a dipole correction. Spin is collinear, with a free moment. Each site and saddle is converged to 0.03 eV/Å on DFT's own forces, and each saddle's DFT curvature along its path is negative or nearly zero, unless a doubt says otherwise. Forces had an SCF tolerance of 1e-6 eV an atom, which is looser than the default. Each energy had the default, and the program's search for lower electronic states.", "PBEsol": "Converged in the same way at its own lattice constant (-0.4%), with a cutoff of 420 eV. r²SCAN+rVV10's points didn't give its barriers, so it had a search of its own, from those paths.", "RPBE": "Converged in the same way at its own lattice constant (+1.4%), with a cutoff of 420 eV. r²SCAN+rVV10's points didn't give its barriers, so it had a search of its own, from those paths.", "search": "The learned potential PET-OMat-S v1.0.0, corrected to this case's 36 r²SCAN+rVV10 points, proposed the structures. From 13 unlike places it found 2 sites and traced 5 paths between sites, and 5 exchanges with one surface atom, of which DFT followed the lowest if it came within about 0.6 eV of the hops. Every energy here is DFT's, but which sites a saddle joins, and the stability of each point in other directions, rest on that corrected potential.", "left_out": "The energies have no zero-point or thermal part, and no spin–orbit coupling. The cell is neutral, and the surface has no defects but those named."}, "known_errors": ["No measurement on a strained, capped, alloyed or partly covered metal was compared. Against 87 measured barriers on flat faces, mostly of metals, r²SCAN+rVV10's median error is 26% (0.08 eV), more often too high than too low, which misses our mark of 20%. Between cases that share an adatom or a substrate and differ by over 0.1 eV, it has the right order in 169 of 186 pairs, with a mean error of 47% of the mean difference. The measurements have errors too, and those of different laboratories sometimes differ severalfold. On the 67 that all three have, the median errors are 25% in r²SCAN+rVV10, 26% in PBEsol and 19% in RPBE.", "Against 26 measured adsorption energies of metal atoms, nearly all on metals, r²SCAN+rVV10's median error is 26% (0.53 eV; always guessing the measured median gives 15%), and it binds too strongly in 21. That misses our mark of 10%.", "A harder search from other starts, begun on another potential, was made for 24 random cases of this sort. It changed none of 31 barriers by over 0.03 eV, and 2 more had a value in only one of the searches. Rearranged structures are only met by chance, and it met one over 0.1 eV below the usual search's lowest in 1 of those cases. In one its lowest site was 1.6 eV (20%) higher.", "In 15 random cases on flat metals, two more layers with a finer k-mesh and more vacuum changed barriers by a mean of 0.01 eV (2% of their mean size) and at most 0.03 eV, and adsorption energies by a mean of 0.04 eV (1% or less of their mean size) and at most 0.14 eV. In 1 case the larger cell gave no barrier. In one more the two cells' lowest sites were unlike structures, 2.8 eV apart.", "In 11 random cases on flat metals, a wider cell changed barriers by a mean of 0.01 eV (3% of their mean size) and at most 0.07 eV, and adsorption energies by a mean of 0.04 eV (1% of their mean size) and at most 0.11 eV. In one more the two cells' lowest sites were unlike structures, 1.1 eV apart."], "meanings": "An adsorption energy is from the clean slab and the free atom, and is negative where the atom binds. A barrier for hopping is the highest saddle on the lowest route that was found from the adatom's lowest site to a copy of it, less that site's energy. A structure counts as rearranged, and not as a site, if an atom of the slab has left its place, or if the adatom lies over 2 Å below where it would touch the slab from above (by covalent radii). In an exchange the adatom takes a surface atom's place, and that atom becomes the adatom. Its barrier also counts from the lowest site.", "energies_eV": {"barrier for hopping, in the easiest direction": {"r²SCAN+rVV10": 0.865, "PBEsol": 0.929, "RPBE": 0.852}, "barrier for exchange with a surface atom": {"r²SCAN+rVV10": 1.174, "PBEsol": 0.855, "RPBE": 0.959}, "adsorption energy": {"r²SCAN+rVV10": -4.57, "PBEsol": -5.458, "RPBE": -4.284}}, "agreement_between_methods": ["The barrier for hopping spans 0.077 eV among these 3 methods, or 9% of their mean size.", "The adsorption energy spans 1.174 eV among these 3 methods, or 25% of their mean size.", "Of the easiest hop and exchange, the easiest hop is lower in r²SCAN+rVV10 and RPBE, while exchange is lower in PBEsol.", "They agree on the sign of each energy that more than one of them gives."], "rates_per_second": {"about": "At 25, 100, 250 and 400 °C, for crossing one copy of that saddle from the site that its barrier counts from, by transition-state theory with no tunnelling or recrossing. Every method takes r²SCAN+rVV10's prefactors, which treat the adatom alone, on a held slab, as a quantum harmonic oscillator. The prefactors haven't been checked against measurements, and an error of 0.1 eV in a barrier changes a rate 49-fold at 25 °C and 5.6-fold at 400 °C.", "hopping, in the easiest direction": {"prefactor": "6.3e12, 6.2e12, 6.1e12, 6.1e12 (from vibrations of 4.0, 5.0 and 5.6 THz at the site, and 3.8 and 4.8 THz across the saddle)", "r²SCAN+rVV10": "1.5e-2, 1.3e1, 2.9e4, 2.0e6", "PBEsol": "1.2e-3, 1.8e0, 6.9e3, 6.8e5", "RPBE": "2.5e-2, 1.9e1, 3.8e4, 2.6e6", "fastest_over_slowest": "20, 11, 5.5, 3.8"}, "exchange with a surface atom": {"prefactor": "6.3e12, 6.2e12, 6.1e12, 6.1e12 (assumed to be that for hopping in the easiest direction, so these rates may be tenfold off or more)", "r²SCAN+rVV10": "9.0e-8, 8.7e-4, 3.0e1, 9.9e3", "PBEsol": "2.2e-2, 1.8e1, 3.6e4, 2.4e6", "RPBE": "3.9e-4, 6.9e-1, 3.5e3, 4.0e5", "fastest_over_slowest": "2.5e5, 2.0e4, 1.2e3, 2.4e2"}}, "routes_in_r²SCAN+rVV10": {"barrier for hopping, in the easiest direction": "Routes of this height span the whole plane. On the corrected potential one of them has 2 moves, of 2.8 and 3.0 Å, and advances by (-5.7, 0.0) Å.", "barrier for exchange with a surface atom": "On the corrected potential the Al atom that is pushed out ends 2.7 Å from where the adatom was."}, "sites_and_saddles_in_r²SCAN+rVV10": {"lowest site": {"place": "a long bridge (the lattice's own site)", "nearest_neighbours_A": "1 Al at 2.37, 1 Ta at 2.43, 2 Ta at 2.54", "height_over_the_clean_slab's_outermost_atom_A": 1.31, "most_displaced_atom_of_the_slab": "Ta, by 0.35 Å", "adatom's_Bader_charge_e": -1.06, "adatom's_Hirshfeld_moment_muB": 1.55, "cell's_moment_muB": 1.91, "change_in_the_work_function_eV": -0.02, "atoms_around_the_adatom_A": "Co 0.00 0.00 0.00; Al 1.11 1.57 -1.39; Ta -1.17 -1.65 -1.35; Ta 1.72 -1.25 -1.38; Ta -1.76 1.21 -1.38; Ta -0.05 -0.07 -3.55"}, "saddle of the hop": {"energy_over_the_lowest_site_eV": 0.865, "place": "0.2 Å from a short bridge", "nearest_neighbours_A": "1 Ta at 2.40, 1 Ta at 2.44", "height_over_the_clean_slab's_outermost_atom_A": 1.8, "most_displaced_atom_of_the_slab": "Al, by 0.22 Å", "adatom's_Bader_charge_e": -0.45, "adatom's_Hirshfeld_moment_muB": 1.9, "cell's_moment_muB": 1.89, "change_in_the_work_function_eV": -0.17, "adatom's_rough_share_of_the_motion_along_the_path": 0.92, "atoms_around_the_adatom_A": "Co 0.00 0.00 0.00; Ta 0.64 -1.24 -1.95; Ta -0.44 1.53 -1.85; Al -2.15 -1.07 -1.68; Ta 2.39 1.46 -1.84; Ta -3.30 1.52 -1.95; Al 3.53 -1.16 -1.82"}, "saddle of the exchange": {"energy_over_the_lowest_site_eV": 1.174, "nearest_neighbours_A": "1 Al at 2.31, 2 Ta at 2.36, 1 Ta at 2.41, 1 Ta at 2.78", "height_over_the_clean_slab's_outermost_atom_A": 0.59, "most_displaced_atom_of_the_slab": "Al, by 1.33 Å, with its neighbours 1 Co at 2.31, 1 Ta at 2.66, 2 Ta at 2.73, 1 Ta at 3.14 Å", "adatom's_Bader_charge_e": -1.34, "adatom's_Hirshfeld_moment_muB": 0.93, "cell's_moment_muB": 1.07, "change_in_the_work_function_eV": 0.11, "adatom's_rough_share_of_the_motion_along_the_path": 0.79, "atoms_around_the_adatom_A": "Co 0.00 0.00 0.00; Al 1.32 1.86 0.31; Ta -1.97 1.08 -0.72; Ta 1.67 -1.50 -0.72; Ta -1.35 -1.91 -0.59; Ta -0.21 -0.29 -2.76; Ta -0.25 3.82 -0.75; Ta 3.69 1.04 -0.75; Ta -1.16 2.44 -2.95; Ta 2.69 -0.28 -2.95; Ta 1.70 2.41 -2.76"}, "end of the exchange": {"nearest_neighbours_A": "1 Al at 2.28, 1 Ta at 2.46, 2 Ta at 2.56, 1 Ta at 2.58", "height_over_the_clean_slab's_outermost_atom_A": -0.43, "most_displaced_atom_of_the_slab": "Al, by 1.83 Å, with its neighbours 1 Co at 2.28, 1 Ta at 2.71, 2 Ta at 2.84 Å", "place": "in the place of the atom that it pushed out", "adatom's_Bader_charge_e": -1.42, "adatom's_Hirshfeld_moment_muB": 1.08, "cell's_moment_muB": 1.21, "change_in_the_work_function_eV": -0.06, "atoms_around_the_adatom_A": "Co 0.00 0.00 0.00; Al 0.74 1.05 1.88; Ta -0.89 -1.26 -1.92; Ta -2.53 0.14 0.34; Ta 0.98 -2.34 0.34; Ta 1.05 1.48 -1.84; Ta -0.85 2.81 0.33; Ta 2.93 0.13 0.33; Ta -1.82 1.49 -1.92; Ta 2.01 -1.22 -1.92; Ta -1.85 -2.62 0.38; Ta 2.06 2.91 0.43"}, "other site 1": {"energy_over_the_lowest_site_eV": 0.219, "place": "a long bridge (the lattice's own site)", "nearest_neighbours_A": "2 Ta at 2.41, 1 Ta at 2.68", "height_over_the_clean_slab's_outermost_atom_A": 1.57, "most_displaced_atom_of_the_slab": "Al, by 0.13 Å", "adatom's_Bader_charge_e": -0.7, "adatom's_Hirshfeld_moment_muB": 1.63, "cell's_moment_muB": 1.68, "change_in_the_work_function_eV": -0.14, "atoms_around_the_adatom_A": "Co 0.00 0.00 0.00; Ta 1.07 1.32 -1.72; Ta -0.88 -1.45 -1.72; Ta -1.79 1.26 -1.54; Al 1.95 -1.37 -1.47; Ta 0.11 -0.08 -3.91"}}, "in_the_other_searches": {"PBEsol": {"lowest site": {"place": "a long bridge (the lattice's own site)", "nearest_neighbours_A": "1 Al at 2.34, 1 Ta at 2.38, 2 Ta at 2.48", "size_of_the_adatom's_moment_muB": 0.8}, "saddle of the easiest hop": {"place": "a short bridge", "nearest_neighbours_A": "1 Ta at 2.25", "size_of_the_adatom's_moment_muB": 0.8}}, "RPBE": {"lowest site": {"place": "a long bridge (the lattice's own site)", "nearest_neighbours_A": "1 Al at 2.39, 1 Ta at 2.44, 2 Ta at 2.54", "size_of_the_adatom's_moment_muB": 1.05}, "saddle of the easiest hop": {"place": "a short bridge", "nearest_neighbours_A": "1 Al at 2.34, 1 Ta at 2.35", "size_of_the_adatom's_moment_muB": 1.37}}}, "clean_surface": {"work_function_eV": {"r²SCAN+rVV10": 4.56, "PBEsol": 4.51, "RPBE": 4.29}, "top_layer's_d_band_centre_from_the_Fermi_level_eV": {"r²SCAN+rVV10": {"Ta": 1.15}}}, "free_atom": {"moment_muB": {"r²SCAN+rVV10": 3.0, "PBEsol": 3.0, "RPBE": 3.0}}, "run_times": ["r²SCAN+rVV10 relaxation of a bulk metal in the DFT code (1 atoms): 12 s on 8 vCPUs (AMD EPYC).", "r²SCAN+rVV10 relaxation of a clean slab (64 atoms): 933 s on 16 vCPUs (AMD EPYC).", "search for sites and paths on the learned potential PET-OMat-S v1.0.0 (65 atoms): 320 s on 8 vCPUs (AMD EPYC).", "r²SCAN+rVV10 single points that steer the search in the DFT code, 9 runs (65 atoms): 613 to 2,194 s each on 16 vCPUs (AMD EPYC, AMD EPYC 9755, Intel Xeon, Intel Xeon 6975P-C).", "search for sites and paths on the learned potential PET-OMat-S v1.0.0, corrected to the DFT points so far, 9 runs (65 atoms): 274 to 499 s each on 8 vCPUs (AMD EPYC, Intel Xeon).", "r²SCAN+rVV10 points that settle a minimum, and its search for lower states, in the DFT code, 3 runs (65 atoms): 1,528 to 4,372 s each on 16 vCPUs (AMD EPYC, Intel Xeon).", "convergence of a site or saddle in the DFT code, with no result as it ran out of memory: 1,919 s on 16 vCPUs (AMD EPYC).", "r²SCAN+rVV10 points that settle a saddle, and its search for lower states, in the DFT code, 3 runs (65 atoms): 1,958 to 2,296 s each on 32 vCPUs (AMD EPYC, AMD EPYC 9755).", "r²SCAN+rVV10 single point of a clean slab, with the search for lower states, in the DFT code (64 atoms): 1,372 s on 16 vCPUs (Intel Xeon).", "r²SCAN+rVV10 states of a free atom in the DFT code (1 atoms): 152 s on 8 vCPUs (AMD EPYC).", "r²SCAN+rVV10 single points for the adatom's vibrations in the DFT code, 2 runs (65 atoms): 2,311 to 2,399 s each on 16 vCPUs (AMD EPYC).", "PBEsol relaxation of a bulk metal in the DFT code (1 atoms): 8 s on 8 vCPUs (AMD EPYC).", "PBEsol relaxation of a clean slab, 2 runs (64 atoms): 34 to 476 s each on 16 vCPUs (AMD EPYC).", "PBEsol single point of a clean slab, with the search for lower states, in the DFT code (64 atoms): 746 s on 16 vCPUs (Intel Xeon).", "PBEsol states of a free atom in the DFT code (1 atoms): 26 s on 8 vCPUs (AMD EPYC).", "PBEsol points that settle a minimum, and its search for lower states, in the DFT code, 3 runs (65 atoms): 950 to 1,274 s each on 16 vCPUs (AMD EPYC, Intel Xeon).", "PBEsol points that settle a saddle, and its search for lower states, in the DFT code, 3 runs (65 atoms): 901 to 1,107 s each on 16 vCPUs (AMD EPYC).", "PBEsol single points that steer the search in the DFT code, 4 runs (65 atoms): 273 to 1,070 s each on 16 vCPUs (AMD EPYC, Intel Xeon).", "RPBE relaxation of a bulk metal in the DFT code (1 atoms): 9 s on 8 vCPUs (AMD EPYC).", "RPBE relaxation of a clean slab, 2 runs (64 atoms): 43 to 765 s each on 16 vCPUs (AMD EPYC, Intel Xeon).", "RPBE single point of a clean slab, with the search for lower states, in the DFT code (64 atoms): 452 s on 16 vCPUs (AMD EPYC).", "RPBE states of a free atom in the DFT code (1 atoms): 30 s on 8 vCPUs (AMD EPYC).", "RPBE points that settle a minimum, and its search for lower states, in the DFT code, 3 runs (65 atoms): 639 to 1,488 s each on 16 vCPUs (AMD EPYC, Intel Xeon).", "RPBE points that settle a saddle, and its search for lower states, in the DFT code, 3 runs (65 atoms): 808 to 1,063 s each on 16 vCPUs (AMD EPYC).", "RPBE single points that steer the search in the DFT code, 5 runs (65 atoms): 297 to 595 s each on 16 vCPUs (AMD EPYC, Intel Xeon)."]}